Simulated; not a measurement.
{"formula": "Ba3Sr2CaTe6", "space_group": "C2/m", "property": "Seebeck coefficient against doping and temperature", "of": {"carriers": "holes"}, "method": {"name": "Boltzmann equation at a constant relaxation time, on HSE06's bands with spin–orbit coupling, as our own script fitted them to its levels and r²SCAN's", "program": "The DFT code and BoltzTraP2 26.3.1", "known_error": "In our only tests with gaps over 1 eV in r²SCAN, on three oxides and TiCoSb, whose gaps reach 2.2 eV, it fell short of all 14 measured coefficients, typically by a third. Our checks add no k-points between the lines that a note describes, so a value can occasionally be off by several times what they show, above all where many bands cross near an edge, as in a supercell."}, "notes": ["Each mass is that of one parabolic band with as many holes and the same conductivity or Seebeck coefficient.", "The values without an axis are for grains of all orientations side by side. In so low a symmetry the axes are the conductivity's principal ones, which are found anew at each doping and temperature.", "While one sign of carrier conducts, the coefficient depends on how the relaxation time changes with energy, and not on its length. The second set of values has scattering in proportion to the density of states, which in doped crystals missed measurements by more, nearly always falling short, and sometimes had the wrong sign.", "The highest power factor is sought among the dopings of 10¹⁷ to 10²¹ per cm³ that give the coefficient the carriers' own sign, and leave the Fermi level within 0.5 eV of the gap.", "Doping only moves the Fermi level in the static crystal's bands, which is crude at 10²¹ per cm³. Phonon drag and polarons are left out, and whether the crystal can be so doped or so heated isn't calculated.", "The remaining notes are on the crystal's structure and ground state.", "The gap in r²SCAN+rVV10 is typically 20 to 30% too narrow, by our tests.", "With spin–orbit coupling a gap in r²SCAN+rVV10 is usually too narrow, so it needn't be nearer the real one than the gap without."], "structure": {"cell": {"a": 20.933, "b": 4.799, "c": 9.611, "beta": 103.37}, "sites": [["Ba", "2a", 0, 0, 0], ["Ba", "4i", 0.3326, 0, 0.6656], ["Sr", "4i", 0.3344, 0, 0.1681], ["Ca", "2c", 0, 0, 0.5], ["Te", "4i", 0.1603, 0, 0.5886], ["Te", "4i", 0.1697, 0, 0.0762], ["Te", "4i", 0.4979, 0, 0.266]], "relaxed_in": "r²SCAN+rVV10", "starting_structure": "a calculated one from the Alexandria database"}, "values": {"net_doping_per_cm3": [1e+18, 1e+19, 1e+20, 1e+21], "seebeck_coefficient_microvolt_per_K": {"300 K": [454, 264, 105, 27], "600 K": [556, 360, 177, 54], "900 K": [614, 417, 227, 80]}, "seebeck_coefficient_with_scattering_by_density_of_states_microvolt_per_K": {"300 K": [375, 193, 65, 1], "600 K": [486, 292, 120, 7], "900 K": [544, 348, 162, 18]}, "seebeck_coefficient_by_axis_microvolt_per_K": {"best conducting": {"300 K": [444, 256, 106, 25], "600 K": [553, 357, 176, 59], "900 K": [614, 419, 229, 86]}, "second": {"300 K": [460, 268, 106, 29], "600 K": [557, 361, 178, 53], "900 K": [617, 416, 226, 79]}, "third": {"300 K": [460, 268, 104, 26], "600 K": [558, 362, 176, 50], "900 K": [612, 415, 224, 74]}}, "conductivity_over_relaxation_time_1e18_per_ohm_m_s": {"300 K": [0.053, 0.52, 5.0, 35], "600 K": [0.049, 0.49, 4.6, 34], "900 K": [0.044, 0.44, 4.2, 31]}, "conductivity_over_relaxation_time_by_axis_1e18_per_ohm_m_s": {"best conducting": {"300 K": [0.056, 0.55, 5.0, 36], "600 K": [0.049, 0.49, 4.7, 35], "900 K": [0.044, 0.44, 4.3, 33]}, "second": {"300 K": [0.051, 0.51, 5.0, 36], "600 K": [0.049, 0.48, 4.7, 34], "900 K": [0.044, 0.44, 4.3, 32]}, "third": {"300 K": [0.051, 0.51, 4.9, 34], "600 K": [0.048, 0.48, 4.6, 32], "900 K": [0.044, 0.44, 4.2, 30]}}, "undoped_seebeck_coefficient_microvolt_per_K": {"900 K": -322}, "undoped_seebeck_coefficient_with_scattering_by_density_of_states_microvolt_per_K": {"900 K": -234}, "undoped_seebeck_coefficient_by_axis_microvolt_per_K": {"best conducting": {"900 K": -326}, "second": {"900 K": -322}, "third": {"900 K": -318}}, "undoped_conductivity_over_relaxation_time_1e18_per_ohm_m_s": {"900 K": 3.4e-05}, "undoped_conductivity_over_relaxation_time_by_axis_1e18_per_ohm_m_s": {"best conducting": {"900 K": 3.5e-05}, "second": {"900 K": 3.5e-05}, "third": {"900 K": 3.4e-05}}, "undoped_carriers_of_each_sign_per_cm3": {"900 K": 300000000000000.0}, "fermi_level_below_the_valence_band_top_eV": {"300 K": [-0.06, 0.0, 0.1, 0.37], "600 K": [-0.19, -0.07, 0.07, 0.36], "900 K": [-0.35, -0.17, 0.03, 0.34]}, "conductivity_mass_in_electron_masses": {"300 K": [0.53, 0.54, 0.57, 0.8], "600 K": [0.58, 0.58, 0.61, 0.84], "900 K": [0.64, 0.64, 0.66, 0.9]}, "seebeck_mass_in_electron_masses": {"300 K": [0.74, 0.76, 0.82, 0.9], "600 K": [0.81, 0.82, 0.84, 0.91], "900 K": [0.85, 0.85, 0.87, 0.93]}, "highest_power_factor_over_relaxation_time_1e10_W_per_m_K2_s": {"300 K": 5.6, "600 K": 15, "900 K": 26}, "doping_at_that_power_factor_per_cm3": {"300 K": 7e+19, "600 K": 2e+20, "900 K": 3e+20}, "seebeck_coefficient_at_that_power_factor_microvolt_per_K": {"300 K": 123, "600 K": 138, "900 K": 149}, "gap_of_these_bands_eV": 1.98}, "ground_state": {"method": "r²SCAN+rVV10", "program": "dft", "energy_above_hull_meV_per_atom": 17, "magnetic_order": "none"}, "notes_on_the_results": {"notes": ["The bands are r²SCAN's, corrected by a fit to HSE06's own levels at 36 k-points. Near the edges the fit misses a point that is left out of it by about 1 meV, on average.", "The bands have a gap of 1.98 eV, against a gap of 1.68 eV in r²SCAN with spin–orbit coupling.", "Within 0.3 eV of their top, the valence bands have maxima at Γ (one valley) and at Γ (one valley, 0.03 eV lower).", "The sums count the calculated bands' states within 1.2 eV of the band edges, with BoltzTraP2's limit on the Fermi function's argument (fd._FD_XMAX) set to 60. For the second set, our script finds the mean squared velocity at each energy in bins of 0.005 meV, on up to eight randomly shifted k-meshes.", "BoltzTraP2 interpolated the bands from 1,464 k-points that symmetry leaves distinct, and misses further points near the edges by about 1 meV. The crystal's lattice planes lie up to 10.2 Å apart, so each k-point near a band edge was put on a line of 16 across the zone, at right angles to those planes. As a check, the sums were repeated with lines of half as many, and with a Fourier series that is smoother from one line to the next, each time with other random shifts. That changes the given tables of Seebeck coefficients and conductivities by 4% or less, with a coefficient's size taken as at least 86 μV/K and at most 500.", "The undoped values hang on the gap, and the coefficient above all on the assumption that electrons and holes have the same relaxation time. At 900 K they hold only for a perfect crystal, since a real one's defects can outnumber so few carriers. At 300 and 600 K so few carriers cross the gap that they aren't given."]}, "run_times": {"this_property": ["r²SCAN single point, 2 runs (12 atoms): 14 s (24 k-points) and 36 s (96 k-points) on 4 vCPUs (AMD EPYC).", "r²SCAN single point with band energies, 2 runs (12 atoms, 24 k-points): 13 s (bands at 44 k-points) and 17 s (bands at 74 k-points) on 16 vCPUs (AMD EPYC).", "r²SCAN single point with band energies (12 atoms, 24 k-points, bands at 11 k-points): 19 s on 4 vCPUs (AMD EPYC).", "r²SCAN+SOC single point with band energies, 7 runs (12 atoms, 24 k-points): from 17 s (bands at 6 k-points) to 2.6 min (bands at 85 k-points) on 16 vCPUs (Intel Xeon), summing to 9.3 min.", "Gaussian-process model of a hybrid's correction to the bands, 3 runs: 1 to 3 s each on 4 vCPUs, summing to 7 s.", "HSE06+SOC single point with band energies, 3 runs (12 atoms, 10 k-points, light settings): from 85 s (bands at 9 k-points) to 2.4 min (bands at 12 k-points) on 32 vCPUs (Intel Xeon), summing to 5.4 min.", "r²SCAN+SOC single point with band energies, 11 runs (12 atoms, 24 k-points): from 72 s (bands at 97 k-points) to 3.8 min (bands at 96 k-points) on 16 vCPUs (Intel Xeon), summing to 22 min.", "BoltzTraP2, band interpolation and Boltzmann transport, 3 runs (12 atoms): from 11 s (11 bands, 740 irreducible k-points) to 23 s (12 bands, 1,464 irreducible k-points) on 4 vCPUs (AMD EPYC), summing to 48 s.", "BoltzTraP2, band interpolation and search for valleys (12 atoms, 12 bands, 407 irreducible k-points): 4 s on 4 vCPUs (AMD EPYC).", "Together these used 12 vCPU-hours."]}}